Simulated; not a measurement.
{"formula": "Cs2CdMnBr6", "space_group": "R-3m", "property": "altermagnetism and spin splitting", "method": {"name": "r²SCAN+U+rVV10 (U = 1.7 eV on Mn)", "program": "dft", "known_error": "Its classing of a given order agreed with a second analysis for all 137 antiferromagnets in our tests, so it is as sure as the calculated order and structure."}, "notes": ["These values belong to the calculated collinear order, which may well not be the real one, and another order would have others.", "The remaining notes are on the crystal's structure and ground state.", "In our tests on five chlorides and bromides, the gap in r²SCAN with a U was up to 1.5 eV too narrow.", "r²SCAN+U+rVV10 can choose the wrong magnetic order, or give one to a crystal that really has none."], "values": {"is_altermagnet": false, "largest_spin_moment_within_a_sphere_μB": 4.56}, "structure": {"cell": {"a": 7.66, "c": 38.475}, "sites": [["Cs", "6c", 0, 0, 0.1245], ["Cs", "6c", 0, 0, 0.2915], ["Cd", "6c", 0, 0, 0.4142], ["Mn", "3a", 0, 0, 0], ["Mn", "3b", 0, 0, 0.5], ["Br", "18h", 0.1645, 0.8355, 0.4585], ["Br", "18h", 0.1635, 0.8365, 0.0403]], "relaxed_in": "r²SCAN+U+rVV10 (U = 1.7 eV on Mn)", "starting_structure": "a calculated one from the Alexandria database"}, "ground_state": {"method": "r²SCAN+U+rVV10", "program": "dft", "energy_above_hull_meV_per_atom": 11, "magnetic_order": "antiferromagnetic"}, "notes_on_the_results": {"notes": ["In the calculated order, spins are opposed in 2/3 of the Mn1–Mn1 pairs at 7.66 Å and in 2/3 of the Mn2–Mn2 pairs at 7.66 Å. An element's sites are numbered as they come in the structure. The real crystal's pattern can be another.", "It isn't an altermagnet, since a translation takes one spin's atoms to the other's, which makes the two spins' bands the same at every k-point. None of the orders that were searched is one."]}}